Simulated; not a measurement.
{"formula": "Ca2GeSi", "space_group": "P2_1/m", "property": "Bader charges", "method": {"name": "r²SCAN, with Bader's analysis of the density", "program": "our DFT code", "known_error": "In our tests on over 100 crystals, our DFT code's and VASP's mean charges of an element differed by 0.01 e in the median, and by about 0.3 e at most, in perchlorates, where our DFT code's match a calculation with all the electrons."}, "notes": ["A Bader charge is not an oxidation state: in a salt it's usually smaller, and in an alloy it also counts how the atoms share the space.", "Our own script averages the atoms' charges, and gives any maximum of the density on a bond between two like atoms of a non-metal or metalloid to those atoms.", "Electrons between the atoms, as in an electride, count as an atom's unless the density has a maximum there."], "structure": {"cell": {"a": 5.83, "b": 3.951, "c": 8.688, "beta": 105.19}, "sites": [["Ca", "2e", 0.2041, 0.25, 0.4304], ["Ca", "2e", 0.7082, 0.25, 0.9324], ["Ge", "2e", 0.6399, 0.25, 0.2864], ["Si", "2e", 0.143, 0.25, 0.7853]], "relaxed_in": "r²SCAN", "starting_structure": "a calculated one from the Alexandria database"}, "values": {"mean_charges_e": {"Ca": 1.34, "Ge": -1.41, "Si": -1.27}, "mean_basin_volumes_Å3": {"Ca": 15.1, "Ge": 33.6, "Si": 32.8}}, "ground_state": {"method": "r²SCAN", "program": "our DFT code", "energy_above_hull_meV_per_atom": 6, "magnetic_order": "none"}, "run_times": {"this_property": ["Our DFT code, r²SCAN single point with Bader charges (8 atoms, 486 k-points): 10 s on 16 vCPUs (AMD EPYC)."]}}